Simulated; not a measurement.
{"formula": "Y2AsP", "space_group": "P4/mmm", "property": "optical response and colour of a metal", "method": {"name": "r²SCAN", "program": "dft", "known_error": "In our tests on 21 metals, its reflectance near 633 nm missed the measured one by 4 percentage points in the median, but by 19 to 28 in copper, TiN and AuAl₂, and in an earlier test by 38 in VN."}, "notes": ["The spectrum is that of independent particles, without local fields or spin–orbit coupling. The free electrons' damping isn't calculated, but taken as 0.1 eV. The transitions between bands are smeared by 0.1 eV, and their lifetimes, which would smooth peaks and dips, are left out.", "A reflectance is a flat surface's at normal incidence, and the colour is that of its mirror reflection in daylight. They and ε are means over polarisations. The film is free-standing and has that mean ε, and the sunlight is AM1.5G. The sphere is far smaller than the wavelength, and a value for a range is a mean over photon energy.", "The lowest plasmon is taken as the first energy at which ε₁ rises through zero with an ε₂ under 2, or under 5 if that zero is sharp. The strongest peak of energy loss can lie far higher. Over 8 eV ε₁ often grazes zero, so the plasmon can be many eV wide, and another zero could have counted. Its energy hasn't been tested against measurement."], "values": {"unscreened_plasma_energy_of_free_electrons_eV": 1.57, "least_unscreened_plasma_energy_over_polarisations_eV": 1.52, "polarisation_of_plasmon_and_onset": "none, as they are those of the mean ε", "lowest_plasmon_eV": 10.92, "interband_onset_eV": null, "reflectance_percent": {"450 nm": 35, "550 nm": 35, "633 nm": 37, "650 nm": 37}, "permittivity_at_633_nm": {"ε1": 8.1, "ε2": 10}, "interband_ε2": {"0.5 eV": 0.94, "0.75 eV": 0.52, "1 eV": 6.3, "1.25 eV": 10, "1.5 eV": 12, "2 eV": 10, "3 eV": 9.1, "5 eV": 9.0}, "colour_CIELAB": {"L*": 66, "a*": 2, "b*": 1, "C*": 2}, "sunlight_absorbed_by_an_opaque_piece_percent": 63, "daylight_through_a_10_nm_film_percent": 41, "width_of_hyperbolic_range_eV": 0.0, "absorption_of_a_small_sphere_in_water_um2_per_um3": {"400 to 700 nm": 12, "700 to 1350 nm": 3.8}, "mean_interband_ε2_from_800_to_2500_nm": 5.9}, "structure": {"cell": {"a": 4.069, "c": 5.755}, "sites": [["Y", "1a", 0, 0, 0], ["Y", "1d", 0.5, 0.5, 0.5], ["As", "1b", 0, 0, 0.5], ["P", "1c", 0.5, 0.5, 0]], "relaxed_in": "r²SCAN", "starting_structure": "a calculated one from the Alexandria database"}, "ground_state": {"method": "r²SCAN", "program": "dft", "energy_above_hull_meV_per_atom": 9, "magnetic_order": "none"}, "notes_on_the_results": {"notes": ["The free electrons' plasma energy is 1.57 eV (1.5 across c and 1.7 along c). The mean ε₁ first rises through zero at 0.46 eV, but with an ε₂ of 3.7 that is too damped to count as a plasmon. With such a loss a zero counts only if its width is under a fifth of its energy, and this one's width is 0.10 eV, which depends on the assumed damping. The lowest zero that is sharp, or has little loss, is the plasmon at 10.92 eV.", "Up to 8 eV, the mean ε₂ of the transitions between bands has a local peak of 12 at 1.6 eV. It is already over 1 at 0.3 eV, the lowest energy that is looked at, so no onset is given. But it falls under 1 higher up. Counting only energies below 5 eV, it stays there longest from 0.50 eV, and that stretch ends at 0.80 eV. A clear window, in which it stays under 1 just above the plasmon, is looked for only where the plasmon lies under 5 eV.", "The absorption of a small sphere of it in water has no strong, clear peak between 0.5 and 5 eV, but rises to 42 μm² per μm³ by 5 eV. The sphere's plasmon needs ε₁ near −3.5 and a small ε₂."]}, "run_times": {"this_property": ["r²SCAN single point with independent-particle optics (4 atoms, 640 k-points, 320-point k-mesh for the optics, 61 bands, k·p interpolation between the k-points): 42 s on 4 vCPUs (Intel Xeon)."]}}